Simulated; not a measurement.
{"formula": "LaFe4Al8", "space_group": "I4/mmm", "property": "phonon-limited electrical resistivity", "method": {"name": "Harmonic phonons and their coupling to each spin's electrons by linear response in PBEsol, without spin–orbit coupling, and then the Boltzmann equation with the spins held in the ground state's order, whose result our own script scales to the converged plasma energies", "program": "dft", "known_error": "It leaves out magnons and disorder of the spins, and in our tests it gave 0.24 to 0.79 times the measured resistivities of seven magnets that are ordered at 300 K, and Fe's current a polarisation of 21%, against 77% measured in a film (arXiv:2412.20531)."}, "notes": ["The mesh of phonons stands for a supercell 12 Å wide.", "The resistivity that is given without an axis is the inverse of the conductivity's mean over directions, any mean free path is a mean too, and each plasma energy a root mean square.", "Magnons and disorder of the spins are left out. They add to the resistivity and mix the two spins' currents, the more so the nearer the ordering temperature is, which isn't calculated here.", "A magnet's phonons are interpolated plainly, with no correction from the mesh for the Fermi surface, which can put λ a fifth or more off.", "These numbers are for spins that are held in order, which can itself make directions differ. If the real crystal orders only below 300 K, or not at all, then at 300 K its current isn't polarised, and any disordered moments may scatter more than the phonons do.", "It's in PBEsol since we don't run r²SCAN's linear response on magnets.", "The remaining notes are on the crystal's structure and ground state.", "r²SCAN can give a metal moments that are too large, or that the real one lacks, and can choose the wrong order."], "caution": "Some of these results are doubtful; see the notes after them.", "structure": {"cell": {"a": 8.901, "c": 5.015}, "sites": [["La", "2a", 0, 0, 0], ["Fe", "8f", 0.25, 0.25, 0.25], ["Al", "8i", 0.3468, 0, 0], ["Al", "8j", 0.2712, 0.5, 0]], "relaxed_in": "r²SCAN", "starting_structure": "a calculated one from the Materials Project"}, "values": {"resistivity_300K_microohm_cm": 56, "resistivity_by_axis_300K_microohm_cm": {"a": 44, "b": 56, "c": 77}, "current_weighted_mean_free_path_300K_nm": 4.6, "size_of_the_currents_spin_polarisation_percent": 0, "carriers_by_spin": {"each": {"plasma_energy_eV": 1.8, "states_at_fermi_level_per_eV_per_atom": 0.34, "electron_phonon_coupling_lambda": 0.33, "transport_electron_phonon_coupling": 0.32}}}, "ground_state": {"method": "r²SCAN", "program": "dft", "energy_above_hull_meV_per_atom": 0, "magnetic_order": "antiferromagnetic"}, "notes_on_the_results": {"notes": ["The values aren't for the structure given, but for the one to which it relaxes again in PBEsol, where its volume is 3.8% smaller. The moments within its atoms' spheres are 34% below the ground state's.", "The two spins conduct alike along every direction, so the current isn't polarised.", "Any mean free path isn't scaled to the converged plasma energies, and its convergence wasn't checked. With an eighth of the points on the mesh for the Fermi surface, the resistivity differs by up to 6%. For any spin that carries much of the current, the full mesh's density of states is within 3% of the converged one. The phonons' own mesh wasn't refined. At q = (0, 0.5, 0), q = (0, 0.5, 0.5), q = (0.5, 0, 0), q = (0.5, 0, 0.5), q = (0.5, 0.5, 0) and q = (0.5, 0.5, 0.5) in the reciprocal axes of the cell that is given, where a distortion would double the magnetic cell, the phonons are merely interpolated, so an instability there could be missed."]}, "run_times": {"this_property": ["PBEsol single point (26 atoms, 24 k-points, spin-polarised): 21 s on 4 vCPUs (Intel Xeon).", "PBEsol single point (26 atoms, 224 k-points, spin-polarised): 27 s on 16 vCPUs (Intel Xeon).", "PBEsol relaxation (26 atoms, 90 k-points, spin-polarised, 6 steps): 23 s on 16 vCPUs (Intel Xeon).", "PBEsol DFPT electron–phonon coupling with its ground state and Boltzmann resistivity (26 atoms, 108 k-points, 4-point q-mesh, 2,048-point fine k- and q-mesh, spin-polarised): 1.9 h on 60 vCPUs (Intel Xeon).", "Together these used 112 vCPU-hours."]}}